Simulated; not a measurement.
{"formula": "Y4Mg3Zn", "space_group": "P4/mmm", "property": "plasma frequency and Fermi velocity", "method": {"name": "r²SCAN", "program": "The DFT code and BoltzTraP2 26.3.1", "known_error": "In our tests on 28 metals, its plasma frequencies missed the measured ones by 13% in the median and were mostly too high, most of all in the magnets Fe and FeSn, at 1.7 and 2.6 times the measured."}, "notes": ["BoltzTraP2 interpolated the bands from 637 irreducible k-points. The sums over the Fermi surface are at 300 K, without spin–orbit coupling. The plasma frequency is Drude's, unscreened. All electrons are taken to have one mean free path λ, which isn't calculated. Correlations that make electrons heavier are left out.", "These are the figures of the magnetic order that is given, and can change much with that order."], "caution": "The crystal's structure or ground state is in some doubt; see the notes after the results.", "structure": {"cell": {"a": 3.707, "c": 15.368}, "sites": [["Y", "2g", 0, 0, 0.1304], ["Y", "2g", 0, 0, 0.3901], ["Mg", "1c", 0.5, 0.5, 0], ["Mg", "2h", 0.5, 0.5, 0.2577], ["Zn", "1d", 0.5, 0.5, 0.5]], "relaxed_in": "r²SCAN", "starting_structure": "a calculated one from the Alexandria database"}, "values": {"plasma_frequency_eV": 3.04, "rms_fermi_velocity_1e5_m_per_s": 3.4, "resistivity_times_mean_free_path_1e-16_ohm_m2": 20.3, "lowest_plasma_frequency_eV": 3.02, "highest_plasma_frequency_eV": 3.08, "resistivity_times_mean_free_path_along_best_axis_1e-16_ohm_m2": 19.8, "resistivity_times_mean_free_path_along_worst_axis_1e-16_ohm_m2": 20.6, "spin_polarisation_of_current_percent": 16}, "ground_state": {"method": "r²SCAN", "program": "dft", "energy_above_hull_meV_per_atom": 5, "magnetic_order": "ferromagnetic", "kind_of_order_is_decided_in_this_method": false}, "notes_on_the_results": {"notes": ["The plasma frequency is 3.02 eV in the ab plane and 3.08 along c, with a root mean square of 3.04.", "The resistivity times λ is 20.6 × 10⁻¹⁶ Ω m² in the ab plane and 19.8 along c, with a harmonic mean of 20.3.", "The mean plasma frequency is 2.31 eV for the majority spin and 1.97 eV for the minority spin, which add in squares. In these sums the two spins have 0.41 and 0.40 states per eV and atom, with root-mean-square velocities of 3.63 and 3.14 × 10⁵ m/s. With one relaxation time, the current's spin polarisation is 16%, in favour of the majority spin.", "The remaining notes are on the crystal's structure and ground state.", "The magnetic order is undecided, since a rougher run with opposed spins, which are slight within the atomic spheres, ended near or below parallel spins and wasn't followed up. DFT often gives a metal weak moments that the real one lacks, so this one's may not be real."]}, "run_times": {"this_property": ["r²SCAN single point with band energies, 7 runs (8 atoms, 400 k-points, spin-polarised): from 19 s (bands at 110 k-points) to 38 s (bands at 637 k-points) on 16 vCPUs (AMD EPYC), summing to 3.2 min.", "BoltzTraP2, band interpolation and Boltzmann transport, 4 runs (8 atoms): from 4 s (17 bands, 45 irreducible k-points) to 6 s (18 bands, 637 irreducible k-points) on 4 vCPUs (AMD EPYC), summing to 18 s.", "Together these used 52 vCPU-minutes."]}}